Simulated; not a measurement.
{"formula": "Nb3CTe3", "space_group": "P2_1/m", "property": "Bader charges", "method": {"name": "r²SCAN, with Bader's analysis of the density", "program": "our DFT code", "known_error": "In our tests on over 100 crystals, our DFT code's and VASP's mean charges of an element differed by 0.01 e in the median, and by about 0.3 e at most, in perchlorates, where our DFT code's match a calculation with all the electrons."}, "notes": ["Sites are numbered by element in the order of the structure's list, and are given only where an element's atoms differ by 0.05 e or more.", "A Bader charge is not an oxidation state: in a salt it's usually smaller, and in an alloy it also counts how the atoms share the space.", "Our own script averages the atoms' charges, and gives any maximum of the density on a bond between two like atoms of a non-metal or metalloid to those atoms.", "Electrons between the atoms, as in an electride, count as an atom's unless the density has a maximum there.", "The values leave out spin–orbit coupling."], "values": {"mean_charges_e": {"Nb": 1.31, "C": -1.91, "Te": -0.67}, "charges_of_unlike_sites_e": {"Nb1": 1.46, "Nb2": 1.23, "Nb3": 1.23, "Te1": -0.64, "Te2": -0.76, "Te3": -0.62}, "mean_basin_volumes_Å3": {"Nb": 14.3, "C": 12.4, "Te": 31.1}}, "structure": {"cell": {"a": 7.793, "b": 3.513, "c": 10.85, "beta": 91.89}, "sites": [["Nb", "2e", 0.0809, 0.25, 0.4049], ["Nb", "2e", 0.1212, 0.25, 0.8041], ["Nb", "2e", 0.7131, 0.25, 0.3803], ["C", "2e", 0.1034, 0.25, 0.6045], ["Te", "2e", 0.1355, 0.25, 0.1291], ["Te", "2e", 0.6148, 0.25, 0.6249], ["Te", "2e", 0.6177, 0.25, 0.1314]], "relaxed_in": "r²SCAN", "starting_structure": "a calculated one from the Alexandria database"}, "ground_state": {"method": "r²SCAN", "program": "our DFT code", "energy_above_hull_meV_per_atom": 56, "magnetic_order": "none"}, "run_times": {"this_property": ["Our DFT code, r²SCAN single point with Bader charges (14 atoms, 320 k-points): 24 s on 16 vCPUs (AMD EPYC)."]}}